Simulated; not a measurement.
{"formula": "NbV2Ga4", "space_group": "I4/mmm", "property": "magnetic ground state among collinear orders", "method": {"name": "r²SCAN", "program": "dft", "known_error": "On metals of V to Ni other than oxides and halides in our tests, it told rightly whether a magnet has a net moment or is an antiferromagnet in 82 of 96, made strong magnets' net moments 14% too large on average, and gave moments to 13 of 22 that have no magnetic order. Its competing phases and elements may have used any of our builds. Put on one zero, their energies agreed within 0.13 meV per atom in nine of ten, but about one magnetic run in fifty ended in another state."}, "notes": ["The moments are spins alone, and a site's is that within a sphere whose radius is about 0.4 of its atom's shortest bond.", "Plain r²SCAN's moments in the antiferromagnetic metals that we tested were about right where the measured ones are large, but 1 to 2 μB too high where those are about 2 μB or less. Plain r²SCAN also gives moments, small or large, to many metals that have no magnetic order."], "caution": "Some of these results are doubtful; see the notes after them.", "structure": {"cell": {"a": 6.37, "c": 5.167}, "sites": [["Nb", "2a", 0, 0, 0], ["V", "4d", 0, 0.5, 0.25], ["Ga", "8h", 0.3016, 0.3016, 0]], "relaxed_in": "r²SCAN", "starting_structure": "a calculated one from the Alexandria database"}, "values": {"magnetic_order": "antiferromagnetic", "kind_of_order_is_decided_in_this_method": true, "net_moment_μB_per_formula_unit": 0.0, "site_moments_μB": {"V": [1.51, -1.51]}, "list_of_orders": [{"order": "the ground state's order (spins opposed in all of the V–V pairs at 2.55 Å and none at 4.49 Å)", "energy_meV_per_magnetic_atom": -118}, {"order": "spins opposed in all of the V–V pairs at 2.55 Å and half at 4.49 Å (1.1 μB on V)", "energy_meV_per_magnetic_atom": -48}, {"order": "spins opposed in half of the V–V pairs at 2.55 Å and half at 4.49 Å (0.4 μB on V)", "energy_meV_per_magnetic_atom": -3.1}, {"order": "spins opposed in half of the V–V pairs at 2.55 Å and half at 4.49 Å (0.3 μB on V)", "energy_meV_per_magnetic_atom": -1.2}, {"order": "no moments", "energy_meV_per_magnetic_atom": 0}]}, "ground_state": {"method": "r²SCAN", "program": "dft", "energy_above_hull_meV_per_atom": 0}, "notes_on_the_results": {"notes": ["By their coarse meshes of k-points, the list's energies can be several meV off.", "Spins are opposed in all of the V–V pairs at 2.58 Å. The spins form alternating (001) layers, 2.6 Å apart. Only some starts reach its moments, and DFT often gives such a metal moments that the real one lacks, so this one's may not be real.", "This is the lowest state found from 11 collinear starts. The list's distances and energies, per V, are from rougher runs with fewer k-points, on the structure relaxed from parallel spins. With the two compared states relaxed and with the full k-points, this state lies 128 meV per V below the state without moments. The list leaves out further states, from −0.4 up."]}}